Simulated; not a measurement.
{"material": "amorphous SiO₂/largely crystalline HfO₂ with an oxide layer of 75% In and 25% La", "family": "dipole layers between amorphous silica and largely crystalline hafnia", "design": {"dopant": "La", "codopant": "In", "share": 75}, "added_cations_1e14_per_cm2": {"In": 5.44, "La": 1.81}, "method": "Learned potentials made this structure. NEP89 quenched the two films, and PET-MAD relaxed them, and then, with every mass set to 25 u, melted the middle of the stack at 5000 K, held it at 3200 K for 4.5 ps, cooled it to 1400 K in 9 ps and then to 100 K, and relaxed it. r²SCAN at 500 eV (PAW, Γ point, dipole correction) then relaxed it for up to 12 steps, towards 0.12 eV/Å. Atoms tagged 0 stayed where the potentials put them, and those tagged 2 moved as one body. The undoped stacks' and crystalline oxides' values were calculated beforehand in the DFT code, with the same PAW files. A threshold shift is the vacuum step of a blank, which is the same stack with a layer of HfO₂, less this stack's.", "check_against_measurements": "This method missed its check: for six elements, differences between mean shifts were 0.32 V off, where 0.25 was allowed and predicting no change gives 0.44. That supports a large change's direction, and not its size. The other quantities are unchecked. No measured shift was compared for In.", "limits": "There is no silicon channel, gate metal or fixed charge, and the layer was put at the interface by hand. The potentials have no explicit long-range electrostatics. PET-MAD's energies favour large dipoles more than r²SCAN's do, so it probably exaggerates differences between layers. The slab's free faces can set its gap. The melt's height is fixed by an assumed volume for each oxide, which the added thickness mostly repeats.", "note": "This is one small glass. Its step scatters from glass to glass by 0.6 to 1.2 V, depending on the layer, so only the mean of many is a prediction. A state's shares are as the DFT code divides it among the atoms, and another division would give other shares.", "zero_of_the_shifts": "The blank only adds HfO₂ to HfO₂, which should shift nothing, yet its vacuum step lies 0.26 ± 0.05 V from that of the stack with no layer, for an unknown cause. So the zero of these shifts is unsure by about that much, and those from the blank were mostly more negative than the measured ones. This layer's mean shift is negative from the blank and positive from the stack with no layer, so the calculation doesn't show which way it moves a threshold.", "threshold_shift_of_all_cells_V": {"mean": -0.252, "standard_error": 0.069, "cells": 127, "mean_from_the_stack_with_no_layer": 0.016}, "r2SCAN": {"vacuum_step_hafnia_less_silica_eV": -0.372, "slab_gap_eV": 3.077, "highest_filled_state_shares": {"Si": 0.0, "O": 0.92, "Hf": 0.05, "In": 0.02, "La": 0.0}, "lowest_empty_state_shares": {"Si": 0.05, "O": 0.58, "Hf": 0.03, "In": 0.31, "La": 0.02}, "threshold_shift_V": -1.228, "largest_force_left_eV_per_angstrom": 0.068, "dopants": {"In": {"effective_coordination_number": 4.95, "oxygen_bond_angstrom": 2.128, "share_of_its_oxygens_on_Si": 0.38, "share_of_its_oxygens_on_Hf": 0.58}, "La": {"effective_coordination_number": 4.54, "oxygen_bond_angstrom": 2.409, "share_of_its_oxygens_on_Si": 0.43, "share_of_its_oxygens_on_Hf": 0.43}}, "Si_O_Si_bridges": 42, "oxygens_on_one_Si": 12, "O_O_bonds": 0}, "structure_from_the_learned_potentials": {"cell_angstrom": [10.5, 10.5, 29.0], "elements": "Si Si Si Si O Si O O O O O O O O Si O Si O O O O Si Si O Si O Si Si O Si O Si O O Si O O Si Si O Si O O O Si O Si O O O O O O O O Si O O O Si O O O O O O Si O O O Si O O O O Hf Hf Hf O O Hf O Hf O Hf O O Hf O O Hf Hf O O Hf Hf O O Hf Hf O O O O Hf O O Hf O Hf O O Hf O O O O O O O Hf O O O O Hf Hf O O O O O Hf Hf O O O O O O O O Hf Hf In O O In O In In O La O O O O O O In O La In O", "tags": "10110101010010101001100110010000001010010001110011011111001011010101111012222222211112211112212111111122111221212121221211121121221112221212222211111111111111111111", "positions_angstrom": [[8.837, 6.976, 14.143], [0.029, 0.477, 6.152], [3.081, 2.593, 11.618], [1.222, 1.092, 9.756], [0.359, 4.674, 5.513], [8.928, 2.259, 10.8], [9.82, 3.483, 7.535], [7.63, 1.257, 10.925], [0.684, 6.24, 7.723], [7.234, 9.268, 11.73], [0.181, 1.954, 5.501], [3.672, 9.9, 7.804], [10.3, 7.632, 9.854], [10.15, 7.222, 5.524], [4.235, 4.115, 9.372], [7.643, 7.976, 5.602], [10.277, 6.235, 9.082], [6.54, 6.491, 7.4], [8.519, 3.264, 5.232], [5.779, 10.344, 9.602], [4.486, 7.814, 12.406], [5.299, 6.483, 8.412], [2.772, 0.63, 7.203], [3.684, 2.431, 13.109], [7.173, 10.29, 10.432], [7.267, 3.893, 7.454], [9.726, 9.904, 8.673], [1.79, 5.118, 10.875], [4.418, 3.445, 7.903], [9.18, 8.419, 6.028], [9.658, 9.838, 5.353], [4.358, 3.107, 6.333], [4.987, 6.878, 5.321], [2.139, 1.494, 8.431], [8.338, 2.167, 13.637], [1.559, 10.446, 6.361], [4.66, 10.452, 12.46], [0.732, 6.16, 6.093], [6.57, 6.749, 5.812], [5.198, 7.939, 9.085], [3.713, 6.039, 5.984], [9.44, 8.628, 7.648], [3.912, 6.239, 7.588], [4.285, 3.001, 10.565], [4.503, 9.414, 9.155], [1.94, 6.438, 11.821], [8.556, 4.02, 8.409], [9.779, 0.637, 7.597], [9.355, 6.784, 12.62], [8.047, 8.46, 14.091], [2.232, 6.563, 5.591], [10.339, 1.889, 10.09], [5.413, 5.3, 9.559], [9.843, 9.694, 12.48], [8.289, 3.396, 9.859], [8.327, 9.608, 12.981], [7.074, 5.351, 5.161], [8.817, 5.601, 8.732], [9.237, 2.608, 12.342], [9.993, 3.36, 5.924], [0.374, 5.113, 10.133], [2.229, 1.341, 11.018], [3.708, 4.437, 5.636], [0.632, 10.078, 9.522], [3.584, 1.677, 6.244], [2.02, 3.819, 11.829], [7.146, 3.866, 5.83], [2.875, 4.938, 9.67], [3.47, 9.325, 10.389], [8.385, 9.862, 9.505], [3.744, 9.23, 12.006], [5.812, 2.971, 5.599], [9.452, 3.129, 19.335], [0.698, 6.68, 23.786], [7.701, 6.68, 23.779], [4.201, 0.061, 22.308], [5.95, 2.726, 23.409], [7.7, 0.063, 22.31], [5.95, 4.196, 22.016], [9.453, 6.724, 21.823], [9.45, 2.725, 23.415], [5.126, 9.954, 17.603], [3.905, 8.237, 16.873], [9.821, 0.87, 17.814], [1.09, 6.312, 16.283], [5.952, 6.724, 21.823], [9.451, 4.196, 22.025], [4.006, 1.019, 16.714], [1.924, 5.186, 14.746], [4.087, 5.347, 20.162], [0.146, 1.572, 16.161], [7.701, 5.311, 22.306], [7.696, 3.873, 23.836], [2.308, 7.646, 15.118], [0.701, 5.313, 22.311], [9.344, 1.246, 19.701], [2.107, 3.101, 19.337], [7.804, 5.767, 20.11], [3.865, 4.012, 18.413], [2.605, 1.18, 19.669], [6.685, 8.117, 19.362], [4.873, 6.829, 16.016], [2.447, 1.476, 21.826], [2.449, 9.449, 22.025], [9.574, 6.965, 19.611], [9.252, 8.567, 18.591], [9.97, 6.856, 15.268], [0.698, 0.063, 22.312], [5.952, 1.473, 21.826], [5.924, 6.331, 19.617], [2.447, 6.727, 21.828], [4.264, 1.995, 18.558], [4.2, 5.312, 22.307], [7.547, 5.973, 14.289], [4.202, 6.678, 23.781], [2.113, 1.456, 15.341], [9.45, 9.448, 22.02], [4.201, 3.871, 23.834], [4.142, 10.434, 20.244], [5.951, 9.445, 22.019], [5.898, 9.851, 19.429], [7.579, 0.319, 20.064], [0.694, 3.427, 16.759], [0.7, 1.43, 23.786], [5.412, 1.666, 15.558], [0.477, 4.143, 18.634], [2.45, 2.725, 23.412], [0.721, 5.494, 20.208], [7.699, 9.122, 23.836], [0.697, 9.123, 23.837], [2.338, 5.375, 17.993], [2.241, 0.274, 17.921], [2.39, 6.827, 19.571], [2.449, 7.975, 23.413], [4.201, 9.12, 23.835], [0.701, 3.873, 23.839], [0.676, 0.439, 20.149], [7.701, 1.43, 23.785], [4.163, 7.653, 18.908], [4.2, 1.429, 23.78], [2.45, 4.198, 22.022], [9.45, 1.476, 21.829], [5.951, 7.974, 23.409], [9.449, 7.974, 23.409], [0.374, 8.003, 11.767], [4.889, 5.306, 13.493], [7.797, 0.566, 13.553], [0.521, 9.434, 18.046], [9.28, 2.252, 14.921], [3.195, 6.527, 13.615], [5.533, 1.361, 13.59], [3.879, 3.577, 16.437], [6.389, 6.415, 12.303], [3.71, 9.818, 15.578], [0.311, 10.024, 15.84], [1.922, 7.816, 17.52], [2.203, 9.16, 12.636], [5.666, 4.963, 18.103], [6.934, 2.967, 13.621], [1.878, 9.706, 14.623], [10.215, 5.935, 17.893], [5.934, 4.809, 15.641], [2.651, 3.339, 14.771], [0.894, 8.056, 19.882]]}, "structure_after_r2SCAN": {"cell_angstrom": [10.5, 10.5, 29.0], "elements": "Si Si Si Si O Si O O O O O O O O Si O Si O O O O Si Si O Si O Si Si O Si O Si O O Si O O Si Si O Si O O O Si O Si O O O O O O O O Si O O O Si O O O O O O Si O O O Si O O O O Hf Hf Hf O O Hf O Hf O Hf O O Hf O O Hf Hf O O Hf Hf O O Hf Hf O O O O Hf O O Hf O Hf O O Hf O O O O O O O Hf O O O O Hf Hf O O O O O Hf Hf O O O O O O O O Hf Hf In O O In O In In O La O O O O O O In O La In O", "tags": "10110101010010101001100110010000001010010001110011011111001011010101111012222222211112211112212111111122111221212121221211121121221112221212222211111111111111111111", "positions_angstrom": [[8.587, 6.895, 14.05], [0.029, 0.477, 6.152], [3.055, 2.575, 11.63], [1.212, 1.087, 9.759], [0.359, 4.674, 5.513], [8.894, 2.245, 10.8], [9.82, 3.483, 7.535], [7.593, 1.25, 10.864], [0.684, 6.24, 7.723], [7.151, 9.244, 11.637], [0.181, 1.954, 5.501], [3.672, 9.9, 7.804], [10.269, 7.623, 9.85], [10.15, 7.222, 5.524], [4.228, 4.102, 9.384], [7.643, 7.976, 5.602], [10.275, 6.23, 9.078], [6.54, 6.491, 7.4], [8.519, 3.264, 5.232], [5.742, 10.358, 9.547], [4.342, 7.829, 12.414], [5.299, 6.483, 8.412], [2.772, 0.63, 7.203], [3.577, 2.434, 13.146], [7.134, 10.291, 10.372], [7.267, 3.893, 7.454], [9.726, 9.904, 8.673], [1.769, 5.103, 10.873], [4.418, 3.445, 7.903], [9.18, 8.419, 6.028], [9.658, 9.838, 5.353], [4.358, 3.107, 6.333], [4.987, 6.878, 5.321], [2.139, 1.494, 8.431], [8.183, 2.08, 13.622], [1.559, 10.446, 6.361], [4.512, 10.461, 12.354], [0.732, 6.16, 6.093], [6.57, 6.749, 5.812], [5.209, 7.932, 9.094], [3.713, 6.039, 5.984], [9.44, 8.628, 7.648], [3.912, 6.239, 7.588], [4.26, 2.986, 10.57], [4.482, 9.4, 9.146], [1.869, 6.402, 11.835], [8.556, 4.02, 8.409], [9.779, 0.637, 7.597], [9.126, 6.726, 12.525], [7.778, 8.365, 13.99], [2.232, 6.563, 5.591], [10.321, 1.872, 10.12], [5.416, 5.288, 9.543], [9.729, 9.583, 12.541], [8.289, 3.393, 9.852], [8.18, 9.534, 12.943], [7.074, 5.351, 5.161], [8.817, 5.601, 8.732], [9.114, 2.576, 12.361], [9.993, 3.36, 5.924], [0.37, 5.089, 10.097], [2.218, 1.318, 11.009], [3.708, 4.437, 5.636], [0.624, 10.077, 9.514], [3.584, 1.677, 6.244], [1.951, 3.773, 11.783], [7.146, 3.866, 5.83], [2.889, 4.954, 9.69], [3.412, 9.275, 10.325], [8.362, 9.86, 9.465], [3.602, 9.213, 11.953], [5.812, 2.971, 5.599], [9.151, 3.01, 19.062], [0.315, 6.54, 23.581], [7.318, 6.539, 23.574], [3.818, -0.08, 22.103], [5.567, 2.585, 23.204], [7.318, -0.078, 22.105], [5.567, 4.056, 21.811], [9.07, 6.584, 21.618], [9.067, 2.585, 23.21], [4.723, 9.816, 17.467], [3.577, 8.129, 16.659], [9.379, 0.618, 17.664], [0.828, 6.26, 16.128], [5.569, 6.583, 21.618], [9.068, 4.056, 21.82], [3.715, 0.942, 16.538], [1.695, 5.156, 14.621], [3.735, 5.201, 19.958], [-0.079, 1.313, 16.138], [7.318, 5.17, 22.101], [7.314, 3.733, 23.631], [1.984, 7.618, 14.962], [0.318, 5.172, 22.106], [8.975, 1.154, 19.519], [1.812, 3.018, 19.185], [7.423, 5.622, 19.883], [3.548, 3.887, 18.213], [2.228, 1.085, 19.474], [6.266, 8.028, 19.225], [4.421, 6.69, 15.651], [2.064, 1.336, 21.621], [2.066, 9.308, 21.82], [9.193, 6.746, 19.394], [8.846, 8.296, 18.341], [9.717, 6.824, 15.158], [0.316, -0.077, 22.107], [5.569, 1.333, 21.621], [5.547, 6.22, 19.418], [2.064, 6.587, 21.623], [3.943, 1.87, 18.409], [3.818, 5.171, 22.102], [7.332, 5.866, 14.209], [3.819, 6.537, 23.576], [1.817, 1.274, 15.084], [9.066, 9.307, 21.815], [3.818, 3.73, 23.629], [3.718, 10.282, 20.034], [5.568, 9.305, 21.814], [5.529, 9.775, 19.282], [7.227, 0.214, 19.869], [0.558, 3.212, 16.574], [0.317, 1.29, 23.581], [5.306, 1.5, 15.584], [0.199, 4.006, 18.401], [2.067, 2.584, 23.207], [0.372, 5.351, 19.99], [7.316, 8.981, 23.631], [0.314, 8.982, 23.632], [2.022, 5.264, 17.78], [1.747, 0.354, 17.656], [2.034, 6.699, 19.397], [2.066, 7.835, 23.208], [3.818, 8.98, 23.63], [0.318, 3.733, 23.634], [0.303, 0.311, 19.942], [7.318, 1.29, 23.58], [3.816, 7.449, 18.659], [3.817, 1.288, 23.576], [2.068, 4.057, 21.818], [9.067, 1.336, 21.624], [5.568, 7.833, 23.204], [9.066, 7.834, 23.204], [0.266, 7.896, 11.8], [4.778, 5.217, 13.254], [7.645, 0.491, 13.488], [0.11, 9.261, 17.914], [9.109, 2.127, 14.911], [3.162, 6.475, 13.679], [5.357, 1.266, 13.606], [3.561, 3.346, 16.249], [6.25, 6.441, 12.172], [3.427, 9.742, 15.397], [-0.018, 9.836, 15.677], [1.616, 7.756, 17.372], [2.037, 9.162, 12.484], [5.308, 4.879, 17.848], [6.775, 2.87, 13.642], [1.565, 9.65, 14.443], [9.904, 5.751, 17.661], [5.663, 4.581, 15.407], [2.144, 3.236, 14.713], [0.51, 7.911, 19.676]]}, "run_times": ["melt and quench of 2 cells with the learned potential PET-MAD, 64 runs (164 atoms): 2,007 to 5,425 s each on 4 vCPUs (AMD EPYC, Intel Xeon).", "r²SCAN relaxation, 127 runs (164 atoms): 134 to 1,088 s each on 16 vCPUs (AMD EPYC, Intel Xeon).", "HSE06 single point, 4 runs (164 atoms): 428 to 749 s each on 16 vCPUs (AMD EPYC)."]}